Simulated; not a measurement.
{"formula": "CsLiZnCl4", "space_group": "P2_1/m", "property": "band gap", "method": {"name": "HSE06, without phonons or spin–orbit coupling, but for the values that name the coupling", "program": "dft"}, "structure": {"cell": {"a": 5.893, "b": 7.028, "c": 9.221, "beta": 105.73}, "sites": [["Cs", "2e", 0.2418, 0.25, 0.3947], ["Li", "2e", 0.6241, 0.25, 1.0053], ["Zn", "2e", 0.1247, 0.25, 0.8033], ["Cl", "2e", 0.0254, 0.25, 0.0194], ["Cl", "2e", 0.8254, 0.25, 0.5944], ["Cl", "4f", 0.3807, 0.0041, 0.8014]], "relaxed_in": "r²SCAN+rVV10", "starting_structure": "a calculated one from the Alexandria database"}, "values": {"band_gap_eV": 5.85, "gap_type": "direct", "valence_top_at": "Γ", "conduction_bottom_at": "Γ", "least_direct_gap_eV": 5.85, "band_gap_with_spin_orbit_eV": 5.85}, "ground_state": {"method": "r²SCAN+rVV10", "program": "dft", "energy_above_hull_meV_per_atom": 29, "band_gap_eV": 5.0, "magnetic_order": "none"}, "notes_on_the_results": {"notes": ["Spin–orbit coupling doesn't change the gap in r²SCAN on this structure, and so is taken not to change HSE06's."], "on_the_method": {"known_error": "In our tests on ten ionic halides to which it gave 4 to 6 eV, HSE06 was 1.1 to 2.6 eV narrower than the measured band gap."}}, "run_times": {"this_property": ["HSE06 single point with band energies (14 atoms, 16 k-points, bands at 2 k-points): 11 s on 16 vCPUs (Intel Xeon).", "r²SCAN single point (14 atoms, 24 k-points): 9 s on 4 vCPUs (Intel Xeon).", "r²SCAN single point (14 atoms, 112 k-points): 8 s on 16 vCPUs (Intel Xeon).", "r²SCAN single point with band energies (14 atoms, 24 k-points, bands at 76 k-points): 11 s on 16 vCPUs (Intel Xeon).", "r²SCAN single point with band energies (14 atoms, 24 k-points, bands at 21 k-points): 17 s on 4 vCPUs (Intel Xeon).", "r²SCAN+SOC single point with band energies (14 atoms, 24 k-points, with a search for the band edges over many further k-points): 18 s on 16 vCPUs (Intel Xeon).", "Together these used 15 vCPU-minutes.", "Of these, the runs added for a study of the band edges with spin–orbit coupling (methods run: r²SCAN, r²SCAN+SOC) used 12 vCPU-minutes.", "A calculation may also rest on runs that weren't added for it."]}}